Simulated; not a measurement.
{"formula": "BaPtBi", "space_group": "P6_3/mmc", "property": "a calculation that gave no result", "of": {"calculation": "magnetocrystalline anisotropy", "settings": {"functional": "r2SCAN", "self-consistent": false}}, "method": {"name": "magnetocrystalline anisotropy, for the crystal as relaxed in r²SCAN+rVV10", "program": "dft"}, "caution": "The crystal's structure or ground state is in some doubt; see the notes after the results.", "structure": {"cell": {"a": 4.698, "c": 9.689}, "sites": [["Ba", "2a", 0, 0, 0], ["Pt", "2c", "1/3", "2/3", 0.25], ["Bi", "2d", "1/3", "2/3", 0.75]], "relaxed_in": "r²SCAN+rVV10", "starting_structure": "a calculated one from the Alexandria database"}, "ground_state": {"method": "r²SCAN+rVV10", "program": "dft", "energy_above_hull_meV_per_atom": 22, "magnetic_order": "ferromagnetic", "kind_of_order_is_decided_in_this_method": false}, "notes_on_the_results": {"notes": ["The anisotropy is not settled, since the spins' response to spin–orbit coupling could not be solved.", "The remaining notes are on the crystal's structure and ground state.", "Another structure of this formula, one built by analogy with a form of BaPtSb, in space group P-6m2, lies 12 meV per atom below the crystal.", "The magnetic order is undecided, since the lowest states are too close to rank with confidence. DFT often gives a metal weak moments that the real one lacks, so this one's may not be real."]}, "run_times": {"this_calculation": ["r²SCAN single point with force-theorem magnetic anisotropy, stopped by an error (6 atoms, 256 k-points, spin-polarised): 26 s on 16 vCPUs (Intel Xeon)."]}}